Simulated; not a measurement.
{"formula": "YbHfO3", "space_group": "Pnma", "property": "relaxed structure and formation energy", "method": {"name": "r²SCAN", "program": "our DFT code", "known_error": "On oxides and halides in our tests, it missed measured formation enthalpies by 0.07 eV per atom and volumes by 1% on average. Its competing phases and elements may have used any of our builds. Put on one zero, their energies agreed within 0.13 meV per atom in nine of ten, but about one magnetic run in fifty ended in another state."}, "notes": ["A learned potential took the relaxation's first steps, and DFT finished it. No distortion of lower symmetry was looked for, except any that an order of spins or orbitals brings, so the crystal may be unstable against one.", "The values with spin–orbit coupling rest on a further run, with no atom moved. All the others leave it out. In our tests on six compounds, our DFT code and VASP differed by 0.01 eV per atom on average in the coupling's effect on the formation energy.", "The hull is built from a list of measured and predicted phases of these elements, in the same method. Most of those were relaxed by a learned potential and then loosely by DFT, which in a few left the potential's cell as it was.", "In our tests the cohesive energies of 22 transition metals missed by 0.4 eV per atom on average, and a compound carries its elements' errors in proportion.", "A label such as O1 counts that element's sites, in the structure's order.", "The formation energy is relative to fcc Yb, hcp Hf and O₂ molecules.", "The relaxed crystal is itself among the listed phases, one from the Materials Project.", "r²SCAN binds trivalent Yb too weakly, by about 0.6 eV for each Yb atom beyond its usual error, and divalent YbCl₂ by 0.4, in our tests against measurement.", "With spin–orbit coupling a gap in r²SCAN is usually too narrow, so it needn't be nearer the real one than the gap without."], "caution": "Some of these results are doubtful; see the notes after them.", "values": {"formation_energy_eV_per_atom": -3.614, "energy_above_hull_meV_per_atom": 0, "cohesive_energy_eV_per_atom": 7.0, "band_gap_eV": 0.76, "gap_is_direct": true, "least_direct_gap_eV": 0.76, "density_g_per_cm3": 10.45, "volume_Å3_per_atom": 12.7, "magnetic_order": "none", "formation_energy_with_spin_orbit_eV_per_atom": -3.598, "band_gap_with_spin_orbit_eV": 0.34, "least_direct_gap_with_spin_orbit_eV": 0.34, "dimensions_of_bonding": 3, "is_polar": false, "nearest_neighbours_Å": {"Hf–O": 2.09, "Yb–O": 2.32}, "neighbours": {"Yb": "8 O at 2.32 to 2.85 Å [1 more O at 3.34 Å]", "Hf": "6 O (4 at 2.09 and 2 at 2.10 Å) [HfO₆ octahedron]", "O1": "2 Hf at 2.10 Å (143° apart) and 2 Yb at 2.32 and 2.42 Å", "O2": "2 Hf at 2.09 Å (146° apart) and 3 Yb (1 at 2.35, 1 at 2.60 and 1 at 2.85 Å)"}, "shortest_distances_of_other_pairs_Å": {"Yb–Hf": 3.23, "Yb–Yb": 3.87, "Hf–Hf": 3.98}, "lowest_mixture_of_other_formulas": [{"formula": "Yb2HfO4", "space_group": "Pbam", "share_of_atoms": 0.583, "formation_energy_eV_per_atom": -3.483, "structure_is_by_analogy": true}, {"formula": "Yb2Hf7O16", "space_group": "R-3", "share_of_atoms": 0.417, "formation_energy_eV_per_atom": -3.72, "structure_is_by_analogy": true}], "energy_above_that_mixture_meV_per_atom": -32}, "structure": {"cell": {"a": 5.761, "b": 7.962, "c": 5.538}, "sites": [["Yb", "4c", 0.0584, 0.25, 0.4826], ["Hf", "4a", 0, 0, 0], ["O", "4c", 0.4603, 0.25, 0.6115], ["O", "8d", 0.2011, 0.5588, 0.6972]], "relaxed_in": "r²SCAN", "before_relaxation": {"source": "a calculated one from the Alexandria database", "space_group": "Pnma", "cell": {"a": 5.796, "b": 8.033, "c": 5.595}, "sites": [["Yb", "4c", 0.0547, 0.25, 0.4843], ["Hf", "4a", 0, 0, 0], ["O", "4c", 0.4631, 0.25, 0.6057], ["O", "8d", 0.2029, 0.556, 0.6997]]}}, "notes_on_the_results": {"notes": ["Through its 8 O, Yb shares faces with 2 Hf, edges with 4 Yb and 4 Hf, and corners with 6 Yb and 2 Hf. Through its 6 O, Hf shares faces with 2 Yb, edges with 4 Yb, and corners with 2 Yb and 6 Hf (Hf–O–Hf 143 to 146°).", "Learned potentials relaxed some other structures of this formula and put them higher, and DFT didn't calculate them, so one may still be lower. The nearest are in space groups Imma and I4/mcm, and are estimated to lie about 30 and 80 meV per atom higher.", "No moments survive from a start with parallel spins.", "The band gap is direct, at Γ. r²SCAN puts ytterbium's filled 4f states too high, so the real gap may be much wider than r²SCAN's.", "Its band edges weren't searched for again with spin–orbit coupling, so its gap with that may be too wide."]}, "run_times": {"relaxation_and_ground_state": ["The learned potential PET-MAD, first guess at the structure, which DFT may not use (20 atoms): 11 s on 4 vCPUs (AMD EPYC).", "Our DFT code, r²SCAN single point, 4 runs (20 atoms): from 18 s (72 k-points) to 57 s (36 k-points, spin-polarised) on 4 vCPUs (Intel Xeon), summing to 2.5 min.", "Our DFT code, r²SCAN relaxation (20 atoms, 72 k-points, 6 steps): 26 s on 16 vCPUs (Intel Xeon).", "Our DFT code, r²SCAN single point with band energies (20 atoms, 96 k-points, bands at 116 k-points): 26 s on 16 vCPUs (Intel Xeon).", "Our DFT code, r²SCAN single point with band energies (20 atoms, 96 k-points, bands at 4 k-points): 22 s on 4 vCPUs (Intel Xeon).", "Our DFT code, r²SCAN+SOC single point with band energies (20 atoms, 72 k-points, bands at 12 k-points): 43 s on 16 vCPUs (Intel Xeon).", "Together these used 38 vCPU-minutes."]}}